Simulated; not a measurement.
{"formula": "C22H24Eu2O16", "space_group": "P-1", "property": "one free layer's structure and bands, and the energy to peel it off the crystal", "method": {"name": "r²SCAN+rVV10, with HSE06 for the gap that is marked so", "program": "dft", "known_error": "Layers with moments or a Hubbard U are all but untested against measurement, and in our tests of r²SCAN+rVV10 on others its exfoliation energies lay within the wide scatter of measurements for three crystals and 35% under the one measurement for a fourth, the gaps of 11 monolayers were on average a fifth narrower than tunnelling spectra give on a substrate (which itself narrows them), and the ionisation energies of three dichalcogenides were within 0.15 eV of the usual values on a substrate, so that with the narrow gaps their affinities came out 0.4 to 0.6 eV too large, while wide-gap BN's ionisation energy was 1.5 eV too small. Those tests were all without HSE06."}, "notes": ["The layers touch through hydrogen atoms and may be held by hydrogen bonds, which hold none of the crystals in our tests.", "Here k is in the reciprocal vectors of the layer's cell.", "The f electrons may fill other orbitals in each run in HSE06, which isn't checked, so those gaps are less sure.", "The layer's values leave out spin–orbit coupling.", "The free layer keeps the order of spins that it has within the crystal, and no other was tried.", "The shortest contact between the crystal's layers is H–O.", "The layer was relaxed with about 14 Å of vacuum between its images, keeping its symmetry, and wasn't tested for distortions or unstable vibrations. Its cell is converged to about 0.3% by its stress, with any steps made between relaxations in fixed cells.", "The space group and the ground state are the bulk crystal's, as are the sizes of the errors in the later notes, though their warnings about the method hold for the layer too.", "The remaining notes are on the crystal's structure and ground state.", "r²SCAN puts Eu's filled 4f levels too high, which narrows the gap of a compound of divalent Eu or closes it, and its volume can be 5% too small. It also binds trivalent Eu too weakly, by about 0.6 eV for each Eu atom beyond its usual error, in our test against measurement.", "Beside the open 4f shell of trivalent Ce, Eu or Yb, the gap in r²SCAN+rVV10 usually opens at the 4f levels, and was 4 to 8 times too narrow in our tests on five oxides.", "r²SCAN+rVV10 can choose the wrong magnetic order, or give one to a crystal that really has none."], "caution": "Some of these results are doubtful; see the notes after them.", "values": {"exfoliation_energy_meV_per_Å2": 22.8, "exfoliation_energy_meV_per_atom": 24, "exfoliation_energy_without_relaxing_the_layer_meV_per_Å2": 36.3, "layer_band_gap_eV": 0.45, "layer_gap_is_direct": null, "layer_least_direct_gap_within_one_spin_eV": 0.45, "layer_least_direct_gap_at": "k = (0.5, −0.5)", "layer_band_gap_hse06_eV": 2.85, "layer_ionisation_energy_eV": 6.42, "layer_electron_affinity_eV": 5.97, "layer_magnetic_order": "ferromagnetic", "layer_net_moment_μB_per_formula_unit": 6.0, "layer_thickness_between_outermost_nuclei_Å": 12.63, "layer_strain_when_freed_percent": {"least": -0.1, "greatest": 0.3}, "layer_spacing_in_the_crystal_Å": 9.27, "shortest_contact_between_layers_Å": 1.65}, "structure": {"free_layer": {"layer_group_in_its_standard_setting": "p-1", "cell": {"a": 6.774, "b": 10.381, "gamma": 107.27}, "columns": ["element", "x", "y", "height_Å", "moment_within_its_sphere_μB"], "atoms": [["Eu", 0.704, 0.9039, -0.699, 5.93], ["Eu", 0.296, 0.0961, 0.699, 5.94], ["H", 0.4158, 0.348, -6.315, 0.0], ["H", 0.5716, 0.5931, -5.852, 0.0], ["H", 0.3237, 0.1854, -4.437, 0.0], ["H", 0.5201, 0.9041, -3.397, 0.0], ["H", 0.8636, 0.9558, -3.374, 0.0], ["H", 0.0506, 0.0535, -2.543, 0.0], ["H", 0.4189, 0.9976, -2.537, 0.0], ["H", 0.5463, 0.5103, -1.662, 0.0], ["H", 0.0126, 0.667, -1.638, 0.0], ["H", 0.2635, 0.6583, -1.181, 0.0], ["H", 0.8719, 0.4153, -1.125, 0.0], ["H", 0.1199, 0.4108, -0.616, 0.0], ["H", 0.8801, 0.5892, 0.616, 0.0], ["H", 0.1281, 0.5847, 1.125, 0.0], ["H", 0.7365, 0.3417, 1.181, 0.0], ["H", 0.9874, 0.333, 1.638, 0.0], ["H", 0.4537, 0.4897, 1.662, 0.0], ["H", 0.5811, 0.0024, 2.537, 0.0], ["H", 0.9494, 0.9465, 2.543, 0.0], ["H", 0.1364, 0.0442, 3.374, 0.0], ["H", 0.4799, 0.0959, 3.397, 0.0], ["H", 0.6763, 0.8146, 4.437, 0.0], ["H", 0.4284, 0.4069, 5.852, 0.0], ["H", 0.5842, 0.652, 6.315, 0.0], ["C", 0.4446, 0.3836, -5.295, 0.0], ["C", 0.532, 0.5206, -5.043, 0.0], ["C", 0.3929, 0.292, -4.244, 0.0], ["C", 0.5699, 0.5664, -3.73, 0.0], ["C", 0.6611, 0.7128, -3.394, 0.0], ["C", 0.4292, 0.3378, -2.929, 0.0], ["C", 0.5181, 0.4748, -2.681, 0.0], ["C", 0.3751, 0.2465, -1.757, 0.0], ["C", 0.1219, 0.676, -0.815, 0.0], ["C", 0.173, 0.8162, -0.272, 0.0], ["C", 0.9769, 0.4283, -0.269, 0.0], ["C", 0.0231, 0.5717, 0.269, 0.0], ["C", 0.827, 0.1838, 0.272, 0.0], ["C", 0.8781, 0.324, 0.815, 0.0], ["C", 0.6249, 0.7535, 1.757, 0.0], ["C", 0.4819, 0.5252, 2.681, 0.0], ["C", 0.5708, 0.6622, 2.929, 0.0], ["C", 0.3389, 0.2872, 3.394, 0.0], ["C", 0.4301, 0.4336, 3.73, 0.0], ["C", 0.6071, 0.708, 4.244, 0.0], ["C", 0.468, 0.4794, 5.043, 0.0], ["C", 0.5554, 0.6164, 5.295, 0.0], ["O", 0.688, 0.802, -4.271, -0.01], ["O", 0.9001, 0.0208, -2.637, 0.0], ["O", 0.4636, 0.9162, -2.529, 0.0], ["O", 0.7036, 0.7362, -2.157, -0.01], ["O", 0.3022, 0.1183, -1.906, -0.01], ["O", 0.4008, 0.2976, -0.606, -0.02], ["O", 0.0364, 0.8765, -0.157, -0.01], ["O", 0.645, 0.1224, -0.129, -0.02], ["O", 0.355, 0.8776, 0.129, -0.02], ["O", 0.9636, 0.1235, 0.157, -0.01], ["O", 0.5992, 0.7024, 0.606, -0.02], ["O", 0.6978, 0.8817, 1.906, -0.01], ["O", 0.2964, 0.2638, 2.157, -0.01], ["O", 0.5364, 0.0838, 2.529, 0.0], ["O", 0.0999, 0.9792, 2.637, 0.0], ["O", 0.312, 0.198, 4.271, -0.01]], "relaxed_in": "r²SCAN+rVV10"}, "bulk_crystal": {"cell": {"a": 6.777, "b": 9.858, "c": 10.57, "alpha": 90.91, "beta": 110.65, "gamma": 108.13}, "sites": [["Eu", "2i", 0.246, 0.4091, 0.0802], ["H", "2i", -0.0061, 0.6499, 0.6756], ["H", "2i", 0.1204, 0.8825, 1.0114], ["H", "2i", 0.1175, 0.8672, 0.3467], ["H", "2i", 0.1411, 0.4143, 0.5838], ["H", "2i", 0.1346, 0.6041, 0.4301], ["H", "2i", 0.2373, 0.7662, 0.0447], ["H", "2i", 0.187, 0.8421, 0.5895], ["H", "2i", 0.2721, 0.6726, 0.6849], ["H", "2i", 0.0915, 0.1436, 0.87], ["H", "2i", 0.3306, 0.252, 0.8752], ["H", "2i", 0.4272, 0.3257, 0.4531], ["H", "2i", 0.3847, 0.0576, 0.7655], ["C", "2i", 0.0219, 0.472, 0.569], ["C", "2i", 0.1172, 0.5964, 0.6869], ["C", "2i", 0.2333, 0.1134, 0.2385], ["C", "2i", 0.1748, 0.5451, 0.8238], ["C", "2i", 0.2, 0.9618, 0.4236], ["C", "2i", 0.2679, 0.0979, 0.3846], ["C", "2i", 0.2406, 0.9477, 0.56], ["C", "2i", 0.3747, 0.2197, 0.4829], ["C", "2i", 0.3501, 0.0687, 0.6586], ["C", "2i", 0.4169, 0.2053, 0.6201], ["C", "2i", 0.4658, 0.6643, 0.2762], ["O", "2i", 0.1206, 0.0053, 0.1489], ["O", "2i", 0.0295, 0.5046, 0.8782], ["O", "2i", 0.116, 0.7892, -0.0245], ["O", "2i", 0.1956, 0.2442, 0.8928], ["O", "2i", 0.3257, 0.2378, 0.214], ["O", "2i", 0.3667, 0.5376, 0.8859], ["O", "2i", 0.4171, 0.6784, 0.1492], ["O", "2i", 0.4175, 0.541, 0.3116]], "relaxed_in": "r²SCAN+rVV10", "starting_structure": "a measured one from the Crystallography Open Database"}}, "ground_state": {"method": "r²SCAN+rVV10", "program": "dft", "energy_above_hull_meV_per_atom": 112, "magnetic_order": "ferromagnetic", "kind_of_order_is_decided_in_this_method": false}, "notes_on_the_results": {"notes": ["The layer changes its shape when it's freed, with atoms moving by up to 1.3 Å.", "The crystal's layers may have a better stacking, from which peeling would take more, but the search for it didn't settle.", "The layer's gap comes out indirect, with its valence top at k = (0.5, −0.5) and its conduction bottom at k = (0.5, 0), but by under 0.1 eV, too little for the method to settle.", "In HSE06, by the DFT code, at the same positions and without spin–orbit coupling, the layer's gap is 2.85 eV. The crystal's gap in HSE06 is 2.50 eV.", "The formula unit of the layer's net moment is EuH₁₂C₁₁O₈.", "The remaining notes are on the crystal's structure and ground state.", "The crystal's relaxation moved far from the starting structure.", "Its Eu has a moment of about 6 μB, which marks it as trivalent, or nearly so. The real trivalent ion has no moment in its ground state, since its orbital moment, which is left out here, cancels its spin. r²SCAN+rVV10 also puts its one empty majority-spin 4f level at or just above the Fermi level, which closes any real gap or makes it far too narrow.", "The magnetic order is undecided, since the lowest states are too close to rank with confidence."]}, "run_times": {"this_property": ["r²SCAN+rVV10 single point, 12 runs (64 atoms, spin-polarised): from 37 s (60 k-points) to 68 s (15 k-points, cell with vacuum) on 16 vCPUs (AMD EPYC), summing to 11 min.", "r²SCAN+rVV10 relaxation in a fixed cell, 5 runs (64 atoms, 15 k-points, spin-polarised, cell with vacuum): from 1.7 min (8 steps) to 5.2 min (22 steps) on 16 vCPUs (AMD EPYC), summing to 15 min.", "r²SCAN+rVV10 single point with band energies, 2 runs (64 atoms, 15 k-points, spin-polarised, cell with vacuum): 2.2 min (bands at 45 k-points) and 3.0 min (bands at 74 k-points) on 16 vCPUs (AMD EPYC).", "HSE06 single point with band energies, 2 runs (64 atoms, bands at 2 k-points, spin-polarised): 76 s (12 k-points) and 2.2 min (6 k-points, cell with vacuum) on 32 vCPUs (AMD EPYC).", "Together these used 10 vCPU-hours."]}}